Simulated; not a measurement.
{"formula": "TiRh4Zn2Si", "space_group": "P4/mmm", "property": "electric field gradients and quadrupole couplings", "method": {"name": "r²SCAN", "program": "dft", "known_error": "In our tests on 74 crystals, 83 quadrupole couplings of various elements lay typically 10% from the measured ones, and within 25% four times in five, though small ones can be far off."}, "notes": ["The gradients are for atoms at rest. Vzz is the tensor's principal value of largest size. A coupling is the size of eQVzz/h, for the isotope's tabulated quadrupole moment Q (Stone, IAEA, INDC(NDS)-0833, 2021). A site's number counts its element's sites in the structure's order."], "caution": "Some of these results are doubtful; see the notes after them.", "values": {"sites": {"Ti": {"Vzz_1e21_V_per_m2": 0.62, "asymmetry": 0.0, "isotope": "49Ti", "quadrupole_coupling_size_MHz": 3.69, "highest_NQR_line_MHz": 0.791}, "Rh": {"Vzz_1e21_V_per_m2": -1.81, "asymmetry": 0.86}, "Zn1": {"Vzz_1e21_V_per_m2": -2.43, "asymmetry": 0.0, "Vzz_axis": "along c", "isotope": "67Zn", "quadrupole_coupling_size_MHz": 7.16, "highest_NQR_line_MHz": 2.15}, "Zn2": {"Vzz_1e21_V_per_m2": 2.77, "asymmetry": 0.0, "Vzz_axis": "along c", "isotope": "67Zn", "quadrupole_coupling_size_MHz": 8.17, "highest_NQR_line_MHz": 2.45}, "Si": {"Vzz_1e21_V_per_m2": -0.21, "asymmetry": 0.0}}}, "structure": {"cell": {"a": 4.176, "c": 6.096}, "sites": [["Ti", "1a", 0, 0, 0], ["Rh", "4i", 0, 0.5, 0.2621], ["Zn", "1b", 0, 0, 0.5], ["Zn", "1c", 0.5, 0.5, 0], ["Si", "1d", 0.5, 0.5, 0.5]], "relaxed_in": "r²SCAN", "starting_structure": "a calculated one from the Open Quantum Materials Database"}, "ground_state": {"method": "r²SCAN", "program": "dft", "energy_above_hull_meV_per_atom": 0, "magnetic_order": "none"}, "notes_on_the_results": {"notes": ["At Ti, Rh and Si, a coarser mesh of k-points may change the gradient by up to a quarter, or by 0.04 × 10²¹ V/m² where it is small.", "Where the asymmetry is near 1, Vzz's sign and axis say little."]}, "run_times": {"this_property": ["r²SCAN single point with electric field gradients (8 atoms, 3,528 k-points): 11 s on 16 vCPUs (AMD EPYC).", "r²SCAN single point with electric field gradients (8 atoms, 1,694 k-points): 22 s on 4 vCPUs (AMD EPYC).", "Together these used 4.4 vCPU-minutes."]}}